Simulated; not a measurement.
{"formula": "BaTiO3", "space_group": "R3m", "property": "lattice thermal conductivity", "of": {"temperature_K": 600}, "method": {"name": "the phonons' Boltzmann equation with three-phonon, four-phonon and isotope scattering, and wave-like tunnelling between branches, on forces from r²SCAN", "program": "The DFT code, phono3py 4.13 and FourPhonon 1.3, with our own scripts for the force constants", "known_error": "In our test of r²SCAN near 300 K on 7 crystals with such strongly damped phonons, it was typically a factor of 1.4 from the measured value, and mostly too low."}, "notes": ["The conductivity is a mean over directions, for the perfect lattice as it is at 0 K, whether or not that survives to this temperature.", "The force constants were fitted to the forces in 166 randomly displaced supercells, with Born charges found by perturbation theory with r²SCAN.", "The strongest bonds set the cubic forces' share, which says little of a loosely held atom.", "The carriers' medians are weighted by the heat that each mode carries, and that of the free path needn't be the product of the other two. These medians follow whichever modes still carry the heat, so more scattering can raise them.", "Branches are counted from the lowest at each wavevector.", "The phonons' mesh has 3,267 wavevectors, and a listed mode's share of the heat is that of all its equivalent wavevectors together. The modes nearest Γ also stand for the longer waves that the mesh misses, so their shares, and those of the lowest frequencies, depend on the mesh.", "Tunnelling between branches is in the conductivity, and is left out of the shares of the heat and of the medians. Tunnelling isn't calculated again for any figure in grains, with one isotope or without four-phonon scattering.", "The grains' walls are taken to scatter every phonon.", "Wavevectors q are in the reciprocal axes of the conventional cell.", "The remaining notes are on the crystal's structure and ground state.", "The gap in r²SCAN is typically 20 to 30% too narrow, by our tests."], "caution": "Some of these results are doubtful; see the notes after them.", "values": {"conductivity_W_per_m_K": 3.7, "conductivity_by_axis_W_per_m_K": {"a": 3.8, "b": 3.8, "c": 3.6}, "isotopically_pure_conductivity_W_per_m_K": 3.7, "conductivity_in_100_nm_grains_W_per_m_K": 3.1, "lattice_thermal_diffusivity_mm2_per_s": 1.2, "isochoric_heat_capacity_MJ_per_m3_K": 2.99, "heat_carriers": {"median_free_path_nm": 11, "median_speed_km_per_s": 3.3, "median_lifetime_ps": 2.8, "percent_of_heat_capacity_that_carries_half_the_heat": 1.0}, "frequency_below_which_heat_is_carried_cm-1": {"50%": 75, "90%": 358}, "percent_of_heat_by_frequency_cm-1": {"0 to 50": 27, "50 to 100": 36, "100 to 150": 9, "150 to 200": 3, "200 to 250": 5, "250 to 300": 4, "300 to 350": 4, "350 to 400": 7, "over 400": 4}, "percent_of_heat_by_branch": {"1": 20, "2": 27, "3": 25, "4": 2, "5": 3, "6": 4, "7 to 15": 19}, "modes_that_carry_the_most_heat": [{"branch": 3, "at": "q = (1/11, 0, 0)", "equivalent_wavevectors": 6, "frequency_cm-1": 41, "speed_km_per_s": 6.5, "lifetime_ps": 16, "percent_of_heat": 4.6}, {"branch": 3, "at": "q = (0, 0, 1/9)", "equivalent_wavevectors": 2, "frequency_cm-1": 37, "speed_km_per_s": 6.9, "lifetime_ps": 30, "percent_of_heat": 3.1}, {"branch": 1, "at": "q = (1/11, 0, 0)", "equivalent_wavevectors": 6, "frequency_cm-1": 23, "speed_km_per_s": 3.7, "lifetime_ps": 28, "percent_of_heat": 2.8}, {"branch": 3, "at": "q = (0, 1/11, 1/9)", "equivalent_wavevectors": 6, "frequency_cm-1": 55, "speed_km_per_s": 6.4, "lifetime_ps": 12, "percent_of_heat": 2.8}, {"branch": 2, "at": "q = (1/11, 0, 1/9)", "equivalent_wavevectors": 6, "frequency_cm-1": 36, "speed_km_per_s": 4.2, "lifetime_ps": 24, "percent_of_heat": 2.6}, {"branch": 2, "at": "q = (1/11, 0, 0)", "equivalent_wavevectors": 6, "frequency_cm-1": 23, "speed_km_per_s": 4.4, "lifetime_ps": 18, "percent_of_heat": 2.5}, {"branch": 2, "at": "q = (0, 1/11, 1/9)", "equivalent_wavevectors": 6, "frequency_cm-1": 34, "speed_km_per_s": 4.3, "lifetime_ps": 22, "percent_of_heat": 2.3}, {"branch": 3, "at": "q = (1/11, 0, 1/9)", "equivalent_wavevectors": 6, "frequency_cm-1": 51, "speed_km_per_s": 5.9, "lifetime_ps": 10, "percent_of_heat": 2.1}], "heat_capacity_weighted_anharmonic_linewidth_percent_of_frequency": 5.8, "cubic_forces_at_classical_thermal_displacements_percent_of_harmonic": 19, "four_phonon_percent_of_heat_carrying_phonons_scattering": 12, "tunnelling_percent_of_conductivity": 16}, "structure": {"cell": {"a": 5.68, "c": 6.994}, "sites": [["Ba", "3a", 0, 0, 0], ["Ti", "3a", 0, 0, 0.4866], ["O", "9b", 0.1635, 0.8365, 0.3496]], "relaxed_in": "r²SCAN", "starting_structure": "a measured one from the Crystallography Open Database"}, "ground_state": {"method": "r²SCAN", "program": "dft", "energy_above_hull_meV_per_atom": 0, "magnetic_order": "none"}, "notes_on_the_results": {"notes": ["The conductivity would be 13% higher without four-phonon scattering, and 2% lower in the relaxation-time approximation.", "Our own correction for the longest sound waves, which phono3py's mesh samples poorly, gives 9% of the conductivity.", "At 600 K its phonons are strongly damped. Heat then also shifts their frequencies, which is left out, and can change the value by a third or more.", "A separate calculation of its harmonic spectrum, by frozen waves, found no imaginary mode at its own wavevectors."]}, "run_times": {"this_property": ["Drawing of randomly displaced supercells: 1 s on 4 vCPUs (AMD EPYC).", "r²SCAN single point, 170 runs: from 4 s (20 atoms, 2×2×2 k-mesh) to 24 s (30 atoms, 18 k-points) on 4 vCPUs, summing to 26 min.", "r²SCAN DFPT permittivity and Born charges with their ground state (5 atoms, 128 k-points, 128-point k-mesh for the field's response in a reduced basis): 55 s on 4 vCPUs (AMD EPYC).", "phono3py and FourPhonon, phonon Boltzmann transport with three-phonon scattering and randomly sampled four-phonon processes, after a fit of force constants to given forces (5 atoms, 3,267 three-phonon q-points): 4.4 min on 16 vCPUs (AMD EPYC).", "Together these used 2.9 vCPU-hours."]}}